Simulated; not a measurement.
{"material": "amorphous SiO₂/largely crystalline HfO₂ with an oxide layer of 75% Ta and 25% Sn", "family": "dipole layers between amorphous silica and largely crystalline hafnia", "design": {"dopant": "Ta", "codopant": "Sn", "share": 25}, "added_cations_1e14_per_cm2": {"Sn": 1.81, "Ta": 5.44}, "method": "Learned potentials made this structure. NEP89 quenched the two films, and PET-MAD relaxed them, and then, with every mass set to 25 u, melted the middle of the stack at 5000 K, held it at 3200 K for 4.5 ps, cooled it to 1400 K in 9 ps and then to 100 K, and relaxed it. r²SCAN at 500 eV (PAW, Γ point, dipole correction) then relaxed it for up to 12 steps, towards 0.12 eV/Å. Atoms tagged 0 stayed where the potentials put them, and those tagged 2 moved as one body. The undoped stacks' and crystalline oxides' values were calculated beforehand in the DFT code, with the same PAW files. A threshold shift is the vacuum step of a blank, which is the same stack with a layer of HfO₂, less this stack's.", "check_against_measurements": "This method missed its check: for six elements, differences between mean shifts were 0.32 V off, where 0.25 was allowed and predicting no change gives 0.44. That supports a large change's direction, and not its size. The other quantities are unchecked. No measured shift was compared for Sn.", "limits": "There is no silicon channel, gate metal or fixed charge, and the layer was put at the interface by hand. The potentials have no explicit long-range electrostatics. PET-MAD's energies favour large dipoles more than r²SCAN's do, so it probably exaggerates differences between layers. The slab's free faces can set its gap. The melt's height is fixed by an assumed volume for each oxide, which the added thickness mostly repeats.", "note": "This is one small glass. Its step scatters from glass to glass by 0.6 to 1.2 V, depending on the layer, so only the mean of many is a prediction. A state's shares are as the DFT code divides it among the atoms, and another division would give other shares.", "zero_of_the_shifts": "The blank only adds HfO₂ to HfO₂, which should shift nothing, yet its vacuum step lies 0.26 ± 0.05 V from that of the stack with no layer, for an unknown cause. So the zero of these shifts is unsure by about that much, and those from the blank were mostly more negative than the measured ones. This layer's mean shift is negative from the blank and positive from the stack with no layer, so the calculation doesn't show which way it moves a threshold.", "threshold_shift_of_all_cells_V": {"mean": -0.155, "standard_error": 0.073, "cells": 118, "mean_from_the_stack_with_no_layer": 0.145}, "r2SCAN": {"vacuum_step_hafnia_less_silica_eV": -2.283, "slab_gap_eV": 3.914, "highest_filled_state_shares": {"O": 0.95, "Si": 0.0, "Hf": 0.0, "Sn": 0.01, "Ta": 0.04}, "lowest_empty_state_shares": {"O": 0.41, "Si": 0.01, "Hf": 0.13, "Sn": 0.12, "Ta": 0.33}, "threshold_shift_V": 0.602, "largest_force_left_eV_per_angstrom": 0.107, "dopants": {"Sn": {"effective_coordination_number": 4.51, "oxygen_bond_angstrom": 1.986, "share_of_its_oxygens_on_Si": 0.44, "share_of_its_oxygens_on_Hf": 0.33}, "Ta": {"effective_coordination_number": 4.28, "oxygen_bond_angstrom": 1.895, "share_of_its_oxygens_on_Si": 0.21, "share_of_its_oxygens_on_Hf": 0.46}}, "Si_O_Si_bridges": 43, "oxygens_on_one_Si": 10, "O_O_bonds": 0}, "structure_from_the_learned_potentials": {"cell_angstrom": [10.5, 10.5, 30.0], "elements": "O O Si O O Si O Si Si O O O Si O O O O O O O O O O Si O O O O O Si Si O Si Si O O O O Si O O O O Si Si O Si Si Si O O Si Si O Si O O O Si O O O Si O Si O O Si O O O Si O O Hf O O O Hf O Hf O O O O O O Hf O O Hf O O O O O Hf O Hf O Hf O Hf O Hf Hf O Hf Hf Hf O Hf O O Hf O O Hf O Hf O Hf O O O O O O O O Hf Hf O Hf O O O O Hf O Hf O O O Sn O O O O O O Ta Ta O O O Ta O O Ta O Ta O O O Ta O Sn O O O", "tags": "101110010000011110111100011001100101111000100010100000101101001000011010121221211211122112111121122211222212222121212122112212211112111222211212111111111111111111111111111", "positions_angstrom": [[7.006, 7.936, 11.702], [4.267, 9.809, 8.926], [2.184, 0.509, 12.209], [1.229, 4.447, 12.065], [0.75, 1.114, 12.668], [1.011, 0.326, 6.879], [6.202, 9.382, 7.006], [7.78, 0.498, 12.106], [4.406, 6.244, 7.348], [1.91, 1.123, 5.777], [3.037, 5.492, 7.738], [6.726, 3.792, 5.318], [10.164, 8.204, 6.766], [0.885, 6.141, 10.214], [8.201, 9.047, 18.929], [1.704, 7.374, 16.826], [2.239, 2.365, 15.033], [7.624, 4.59, 7.736], [2.384, 8.479, 10.221], [6.277, 10.376, 12.361], [3.338, 1.475, 12.829], [2.431, 0.543, 10.589], [8.337, 10.475, 7.996], [10.288, 6.881, 9.308], [7.386, 8.302, 9.045], [1.62, 3.841, 9.426], [8.426, 9.981, 10.964], [5.408, 3.419, 7.6], [9.9, 5.67, 8.302], [2.907, 8.203, 11.764], [5.863, 8.796, 12.476], [10.489, 1.35, 7.584], [3.357, 1.663, 6.304], [0.662, 4.554, 10.552], [8.288, 2.269, 6.665], [9.579, 4.056, 10.703], [3.402, 4.162, 13.332], [4.866, 2.532, 14.71], [8.031, 8.43, 10.55], [9.252, 4.658, 5.814], [2.946, 2.609, 7.585], [0.332, 9.541, 6.153], [4.492, 8.482, 11.704], [2.288, 4.052, 7.914], [7.985, 3.82, 6.346], [8.599, 2.178, 9.3], [8.221, 3.145, 10.493], [4.647, 9.438, 7.385], [2.718, 9.907, 9.463], [0.233, 6.815, 6.131], [1.908, 10.267, 8.103], [6.268, 4.406, 8.589], [8.918, 1.454, 7.903], [4.84, 5.424, 5.982], [3.422, 2.64, 13.946], [10.433, 8.205, 8.38], [2.67, 6.704, 12.362], [6.825, 3.948, 10.06], [7.622, 9.087, 7.66], [9.252, 7.38, 10.468], [4.16, 0.255, 6.532], [5.475, 5.844, 8.556], [8.84, 3.27, 16.54], [4.175, 7.852, 7.138], [10.364, 5.351, 6.77], [8.543, 8.26, 6.607], [1.026, 4.237, 6.912], [2.234, 5.27, 13.027], [1.785, 4.249, 17.102], [4.233, 2.712, 5.388], [7.819, 2.091, 11.676], [5.255, 3.833, 6.003], [2.973, 7.754, 20.731], [6.761, 0.802, 24.622], [7.012, 2.491, 20.557], [6.764, 4.301, 24.631], [1.51, 0.8, 24.622], [5.708, 0.799, 21.017], [2.806, 9.542, 24.253], [9.815, 7.825, 17.241], [7.142, 6.011, 20.545], [9.531, 2.55, 22.862], [5.828, 2.517, 18.929], [0.446, 0.765, 20.895], [0.115, 9.842, 15.263], [9.203, 7.802, 24.674], [6.809, 6.048, 22.67], [4.478, 4.362, 19.217], [5.705, 4.238, 20.986], [6.806, 9.551, 22.664], [1.871, 6.048, 20.549], [3.371, 9.545, 19.051], [0.467, 7.835, 21.019], [5.681, 7.957, 20.85], [6.81, 2.558, 22.668], [9.426, 6.803, 14.58], [9.774, 4.419, 19.193], [1.558, 6.046, 22.67], [2.808, 2.545, 24.256], [6.762, 7.803, 24.623], [7.108, 9.528, 20.571], [8.245, 4.126, 20.525], [8.057, 9.548, 24.248], [4.278, 9.544, 22.862], [0.144, 0.799, 23.148], [8.058, 2.548, 24.252], [4.596, 3.973, 17.167], [8.058, 6.048, 24.255], [2.807, 6.043, 24.257], [0.143, 7.798, 23.149], [3.951, 7.796, 24.68], [4.394, 0.816, 19.253], [3.956, 4.294, 24.682], [6.429, 0.72, 16.455], [5.392, 7.796, 23.152], [0.526, 9.437, 18.934], [4.28, 6.046, 22.869], [9.982, 0.968, 18.945], [1.51, 7.795, 24.625], [0.147, 4.299, 23.152], [3.011, 4.351, 20.743], [1.877, 9.547, 20.548], [9.202, 0.796, 24.673], [9.529, 9.55, 22.857], [3.158, 2.594, 19.0], [3.95, 0.79, 24.675], [1.56, 2.555, 22.669], [2.986, 0.828, 20.783], [0.422, 4.35, 21.023], [7.459, 8.396, 16.116], [4.422, 7.723, 19.187], [5.397, 4.298, 23.156], [8.89, 2.759, 18.116], [1.862, 2.599, 20.632], [8.481, 6.081, 18.995], [4.283, 2.548, 22.869], [1.556, 9.546, 22.666], [9.206, 4.297, 24.676], [5.392, 0.796, 23.15], [8.239, 7.744, 20.947], [9.697, 7.715, 19.368], [1.513, 4.298, 24.63], [5.994, 9.989, 18.847], [9.53, 6.048, 22.866], [2.337, 2.321, 17.049], [4.104, 1.302, 17.171], [8.26, 0.907, 20.22], [5.658, 8.292, 14.013], [5.11, 8.073, 17.271], [9.359, 4.822, 16.784], [1.064, 0.85, 17.463], [5.631, 7.332, 15.655], [1.109, 9.359, 16.773], [4.084, 6.223, 15.548], [7.285, 3.242, 16.123], [3.257, 6.055, 18.797], [7.349, 9.859, 17.309], [8.513, 0.422, 13.531], [8.952, 0.271, 17.3], [5.559, 2.498, 16.436], [5.743, 6.019, 19.126], [8.759, 6.664, 16.155], [6.881, 5.993, 15.818], [9.814, 2.504, 15.501], [1.62, 5.608, 14.511], [2.368, 5.812, 16.221], [0.539, 2.711, 19.138], [10.194, 0.984, 14.318], [2.27, 9.424, 12.653], [0.504, 6.057, 19.087], [2.692, 9.654, 16.143]]}, "structure_after_r2SCAN": {"cell_angstrom": [10.5, 10.5, 30.0], "elements": "O O Si O O Si O Si Si O O O Si O O O O O O O O O O Si O O O O O Si Si O Si Si O O O O Si O O O O Si Si O Si Si Si O O Si Si O Si O O O Si O O O Si O Si O O Si O O O Si O O Hf O O O Hf O Hf O O O O O O Hf O O Hf O O O O O Hf O Hf O Hf O Hf O Hf Hf O Hf Hf Hf O Hf O O Hf O O Hf O Hf O Hf O O O O O O O O Hf Hf O Hf O O O O Hf O Hf O O O Sn O O O O O O Ta Ta O O O Ta O O Ta O Ta O O O Ta O Sn O O O", "tags": "101110010000011110111100011001100101111000100010100000101101001000011010121221211211122112111121122211222212222121212122112212211112111222211212111111111111111111111111111", "positions_angstrom": [[7.055, 8.013, 11.671], [4.267, 9.809, 8.926], [2.303, 0.586, 12.128], [1.31, 4.539, 12.091], [0.913, 1.251, 12.609], [1.011, 0.326, 6.879], [6.202, 9.382, 7.006], [7.892, 0.538, 12.032], [4.406, 6.244, 7.348], [1.91, 1.123, 5.777], [3.037, 5.492, 7.738], [6.726, 3.792, 5.318], [10.164, 8.204, 6.766], [0.918, 6.17, 10.195], [8.898, 9.483, 18.569], [2.212, 7.526, 16.559], [2.657, 2.611, 14.802], [7.624, 4.59, 7.736], [2.376, 8.512, 10.196], [6.352, 10.501, 12.217], [3.547, 1.514, 12.626], [2.454, 0.599, 10.509], [8.337, 10.475, 7.996], [10.288, 6.881, 9.308], [7.386, 8.302, 9.045], [1.665, 3.86, 9.446], [8.519, 10.011, 10.894], [5.408, 3.419, 7.6], [9.9, 5.67, 8.302], [2.966, 8.278, 11.71], [5.91, 8.941, 12.336], [10.489, 1.35, 7.584], [3.357, 1.663, 6.304], [0.726, 4.591, 10.574], [8.288, 2.269, 6.665], [9.645, 4.079, 10.696], [3.692, 4.238, 12.945], [5.25, 2.639, 14.304], [8.087, 8.463, 10.514], [9.252, 4.658, 5.814], [2.946, 2.609, 7.585], [0.332, 9.541, 6.153], [4.546, 8.593, 11.59], [2.288, 4.052, 7.914], [7.985, 3.82, 6.346], [8.599, 2.178, 9.3], [8.281, 3.185, 10.479], [4.647, 9.438, 7.385], [2.724, 9.926, 9.439], [0.233, 6.815, 6.131], [1.908, 10.267, 8.103], [6.268, 4.406, 8.589], [8.918, 1.454, 7.903], [4.84, 5.424, 5.982], [3.749, 2.754, 13.624], [10.433, 8.205, 8.38], [2.785, 6.782, 12.301], [6.862, 3.959, 10.057], [7.622, 9.087, 7.66], [9.268, 7.376, 10.472], [4.16, 0.255, 6.532], [5.475, 5.844, 8.556], [9.169, 3.423, 16.181], [4.175, 7.852, 7.138], [10.364, 5.351, 6.77], [8.543, 8.26, 6.607], [1.026, 4.237, 6.912], [2.452, 5.317, 12.936], [2.007, 4.323, 17.033], [4.233, 2.712, 5.388], [7.959, 2.141, 11.696], [5.255, 3.833, 6.003], [3.452, 7.821, 20.341], [7.271, 0.936, 24.231], [7.486, 2.67, 20.165], [7.274, 4.435, 24.24], [2.02, 0.934, 24.231], [6.195, 0.95, 20.634], [3.315, 9.676, 23.862], [10.249, 7.919, 16.865], [7.622, 6.147, 20.135], [10.041, 2.684, 22.472], [6.254, 2.688, 18.541], [0.939, 0.809, 20.521], [0.594, 9.847, 14.922], [9.712, 7.936, 24.283], [7.319, 6.182, 22.279], [4.922, 4.429, 18.86], [6.182, 4.363, 20.615], [7.316, 9.685, 22.274], [2.313, 6.145, 20.169], [3.887, 9.644, 18.692], [0.941, 7.965, 20.628], [6.176, 8.104, 20.448], [7.32, 2.692, 22.277], [9.99, 6.89, 14.169], [10.266, 4.525, 18.746], [2.068, 6.18, 22.279], [3.318, 2.679, 23.865], [7.272, 7.937, 24.232], [7.637, 9.727, 20.185], [8.727, 4.278, 20.108], [8.567, 9.682, 23.857], [4.788, 9.678, 22.472], [0.654, 0.933, 22.757], [8.568, 2.682, 23.861], [4.777, 4.017, 16.768], [8.568, 6.182, 23.864], [3.316, 6.177, 23.866], [0.653, 7.932, 22.758], [4.461, 7.93, 24.289], [4.868, 0.919, 18.901], [4.466, 4.428, 24.291], [6.831, 0.829, 16.049], [5.902, 7.93, 22.761], [1.076, 9.532, 18.521], [4.79, 6.18, 22.478], [10.364, 0.977, 18.516], [2.019, 7.929, 24.234], [0.657, 4.433, 22.762], [3.481, 4.472, 20.34], [2.365, 9.652, 20.168], [9.712, 0.93, 24.282], [10.039, 9.684, 22.466], [3.588, 2.662, 18.68], [4.46, 0.924, 24.284], [2.07, 2.689, 22.278], [3.471, 0.923, 20.43], [0.912, 4.487, 20.621], [7.938, 8.531, 15.719], [4.9, 7.816, 18.846], [5.907, 4.432, 22.765], [9.299, 2.873, 17.729], [2.278, 2.664, 20.253], [8.945, 6.228, 18.609], [4.793, 2.682, 22.478], [2.066, 9.68, 22.275], [9.716, 4.431, 24.285], [5.902, 0.93, 22.759], [8.698, 7.923, 20.472], [10.174, 7.859, 18.945], [2.023, 4.432, 24.239], [6.554, 10.182, 18.484], [10.04, 6.182, 22.475], [2.761, 2.482, 16.75], [4.53, 1.389, 16.847], [8.748, 1.114, 19.918], [5.761, 8.512, 13.894], [5.732, 8.258, 17.035], [9.721, 4.957, 16.424], [1.503, 0.972, 17.076], [6.057, 7.44, 15.393], [1.682, 9.477, 16.39], [4.551, 6.323, 15.448], [7.59, 3.411, 15.834], [3.708, 6.139, 18.32], [7.808, 10.008, 16.887], [8.624, 0.352, 13.463], [9.391, 0.469, 16.71], [5.899, 2.58, 16.035], [6.176, 6.092, 18.759], [9.234, 6.797, 15.706], [7.37, 6.14, 15.343], [10.077, 2.69, 15.078], [2.128, 5.562, 14.523], [2.871, 5.866, 16.234], [0.874, 2.724, 18.862], [10.307, 0.965, 14.194], [2.375, 9.515, 12.602], [0.965, 6.199, 18.7], [3.243, 9.802, 15.732]]}, "run_times": ["melt and quench of 2 cells with the learned potential PET-MAD, 64 runs (171 atoms): 2,475 to 5,397 s each on 4 vCPUs (AMD EPYC, Intel Xeon).", "r²SCAN relaxation, 128 runs (171 atoms): 139 to 2,448 s each on 16 vCPUs (AMD EPYC, Intel Xeon).", "HSE06 single point, 4 runs (171 atoms): 484 to 1,053 s each on 16 vCPUs (AMD EPYC, Intel Xeon)."]}